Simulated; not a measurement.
{"title": "Ligand exchange on a hydrogen-ended face, on Si(100)-(2×1), with one H on each dimer atom: Ti(NMe₂)₄ binds at Si–H and loses NMe₂ as HNMe₂", "sort": "ligand exchange on a hydrogen-ended face", "process": "Steps of this sort occur in a precursor's half-cycle of atomic layer deposition. These molecules and this surface are one of many combinations that were calculated for comparison, and need not be a working process.", "equation": "Si–H* + Ti(NMe₂)₄ → Si–Ti(NMe₂)₃* + HNMe₂", "notation": "A star marks what is bound to the surface. NMe₂ is dimethylamido.", "surface": "Si(100)-(2×1), with one H on each dimer atom", "molecules": ["Ti(NMe₂)₄, tetrakis(dimethylamido)titanium (TDMAT)", "HNMe₂, dimethylamine"], "series": [{"series": "on several surfaces: Ti(NMe₂)₄ binds at X–H and loses NMe₂ as HNMe₂", "what_changes": "the surface", "here": "Si(100)-(2×1), with one H on each dimer atom"}, {"series": "on Si(100)-(2×1), with one H on each dimer atom: M(NMe₂)₄ binds at Si–H and loses NMe₂ as HNMe₂", "what_changes": "the central atom M", "here": "Ti"}, {"series": "on Si(100)-(2×1), with one H on each dimer atom: TiL₄ binds at Si–H and loses L as HL", "what_changes": "the ligand L", "here": "NMe₂"}, {"series": "on Si(100)-(2×1), with one H on each dimer atom: a precursor of Ti binds at Si–H and loses NMe₂ as HNMe₂", "what_changes": "the rest of the precursor", "here": "Ti(NMe₂)₄"}], "method": {"slab": "The slab was cut from the bulk crystal, with 7 atomic layers and an H-capped back. The lowest 2 layers and their H are held. The cell has r²SCAN+rVV10's own lattice constants. This is the flat monohydride, whereas a wafer that was last cleaned in HF is rougher and richer in H. For this record DFT relaxed all but the 32 held atoms of the slab's 80 (Si₅₆H₂₄), in a periodic cell of 10.87 by 10.87 Å at 90° (1.18 nm²) that is 30 Å high.", "dft": "Plane-wave PAW DFT in our DFT code, with a cutoff of 510 eV (around which the plane waves fade out), a 2×2 mesh of k-points shifted from Γ by 0.5 and 0.5 of a step, Gaussian smearing of 0.01 eV and a dipole correction. Each gas is one molecule in a box, at the same cutoff. Structures were converged on r²SCAN+rVV10's own forces, to 0.03 eV/Å unless a doubt says otherwise, by our optimiser, in which a learned potential only chooses the next point. Each energy is then a single point with a search for lower electronic states, magnetic ones included. The values in HSE06-D3(BJ), rev-vdW-DF2, RPBE and ωB97M-V are such single points on r²SCAN+rVV10's structures, and not those methods' own minima or saddles. RPBE has no dispersion term, so can put a state that dispersion binds, as it does a large adsorbed molecule, far too high.", "search": "Paths were searched with the potential PET-MAD (PET-MAD-S 1.6, learned from r²SCAN without spin), with D3(BJ) added. From 2 choices of reacting atoms it relaxed 224 poses with the bonds half made, tried to climb from 35 of them to saddles, and drove the bonds from 20 other starts, and found 53 paths, repeats included. A second learned potential made 145 further searches for saddles and relaxed 200 poses of the adsorbed gas. The path that is given began as the second potential's proposal. 5 of the lowest paths were then tried in DFT. The record gives one that runs downhill from the gas if there is one, and otherwise the lowest, preferring those without side reactions. Each saddle has a negative curvature in DFT, and was followed down on both sides. A lower path, or another reaction altogether, may exist. Any barrier between the gas and the path's start wasn't searched for in DFT.", "zero_point_terms": "They are harmonic, from the vibrations of 19 atoms at and around the reacting bonds, with all the others held. Each is for r²SCAN+rVV10's own states, and needn't suit a method whose value is between others. None is given for a value whose free molecule isn't wholly among those atoms.", "warnings": "The optimiser's points go through the program's interface for dynamics, which can warn of a trajectory's energy whenever the search jumps to an unrelated structure. A real change of electronic state at a given structure shows against its single point, and is then listed as a doubt."}, "known_errors": ["This sort of step hasn't been checked against measurements. Where 17 of our saddles' energies from the gas were set against experiments, mostly for small molecules on silicon and metals, r²SCAN+rVV10 was off by 0.38 eV on average (70% of their mean size), and too low in 16. On the same structures the error was 0.30 eV (55%) in rev-vdW-DF2, 0.28 eV (51%) in RPBE.", "In 97 random steps of this kind, searched with one potential, a second search with twice the tries found a path more than 0.1 eV lower, or one with no barrier, in 16, where barriers averaged 0.9 eV. Three slower ones hadn't ended, and neither search can find a mechanism that wasn't among its routes.", "On our structures, mostly of non-metals, VASP's single points repeated 133 of r²SCAN+rVV10's barriers to 0.008 eV on average (1% of their mean size), and 159 reaction energies to 0.012 eV (1%). A finer k-mesh moved such values by under 0.01 eV on average (under 1%), and by 0.17 eV at most.", "Energies are electronic ones, extrapolated to no smearing, with no zero-point, thermal or entropy terms and no spin–orbit coupling. They hold for this slab and coverage, and the slab's size wasn't varied for this case."], "doubts": ["Some of these results are doubtful; see the notes after them."], "reacting_bonds": {"site_and_mechanism": "at a SiH bonded to three Si, with that group's own hydrogen", "bonds_to_form": ["H79–N92", "Ti81–Si55"], "bonds_to_break": ["Si55–H79"], "bonds_free_to_break_or_stay": ["Ti81–N92"]}, "outcome": "One saddle was found on the path.", "values": [{"quantity": "barrier, for a part of the step", "definition": "The energy of the saddle less that of the path's start.", "eV": null}, {"quantity": "saddle's energy from the gas, for a part of the step", "definition": "The energy of the saddle less that of the reactants apart. It's negative where the saddle lies below the gas's level.", "eV": null}, {"quantity": "reverse barrier, for a part of the step", "definition": "The energy of the saddle less that of the path's end.", "eV": null}, {"quantity": "largest rise", "definition": "Each method's own largest rise from one state to a later one, between the reactants and the products, among the states that it calculated. In r²SCAN+rVV10 it's from the path's start to the saddle.", "eV": null}, {"quantity": "adsorption energy", "definition": "The energy of the path's start less that of the reactants apart. It's negative where the gas binds, before it reacts. Only places near the reacting sites were searched.", "eV": {"r²SCAN+rVV10": -0.63, "HSE06-D3(BJ)": -0.77, "rev-vdW-DF2": -0.61, "RPBE": 0.5, "ωB97M-V": -0.76}, "agreement": "The slab's 4 methods with dispersion agree on the sign, and span 0.16 eV, or 25% of r²SCAN+rVV10's value. RPBE, without dispersion, has the opposite sign to r²SCAN+rVV10."}, {"quantity": "reaction energy", "definition": "The energy of the products apart less that of the reactants apart. It's negative where the step releases energy. The surface after was relaxed from this path's end, and may not be in its lowest form.", "eV": {"r²SCAN+rVV10": -0.09, "HSE06-D3(BJ)": -0.38, "rev-vdW-DF2": -0.08, "RPBE": 0.73, "ωB97M-V": -0.19}, "agreement": "The slab's 4 methods with dispersion agree on the sign, and span 0.30 eV. RPBE, without dispersion, has the opposite sign to r²SCAN+rVV10."}, {"quantity": "reaction energy before anything leaves", "definition": "The energy of the path's end less that of the reactants apart.", "eV": {"r²SCAN+rVV10": -0.33, "HSE06-D3(BJ)": -0.53, "rev-vdW-DF2": -0.25, "RPBE": 1.5, "ωB97M-V": -0.45}, "agreement": "The slab's 4 methods with dispersion agree on the sign, and span 0.28 eV, or 85% of r²SCAN+rVV10's value. RPBE, without dispersion, has the opposite sign to r²SCAN+rVV10."}, {"quantity": "desorption energy of what leaves", "definition": "The energy of the products apart less that of the path's end. It includes the surface's relaxation afterwards, and no barrier to it was searched for.", "eV": {"r²SCAN+rVV10": 0.24, "HSE06-D3(BJ)": 0.15, "rev-vdW-DF2": 0.17, "RPBE": -0.77, "ωB97M-V": 0.25}, "agreement": "The slab's 4 methods with dispersion agree on the sign, and span 0.10 eV, or 42% of r²SCAN+rVV10's value. RPBE, without dispersion, has the opposite sign to r²SCAN+rVV10.", "zero_point_term_to_add_eV": {"r²SCAN+rVV10": -0.08}}], "notes": ["Where two minima follow each other on the path, the saddle between them wasn't located. They can differ in conformation or in bonding.", "A separate search over sites and conformers found no product of this equation alone that lies more than 0.05 eV below this path's.", "No rate is given, since the barrier or the vibrations that were calculated don't support one.", "HSE06-D3(BJ)'s values are less sure, since the program warned of the saddle and the path's end (dispersion reference change)."], "states": {"about": "All of these are r²SCAN+rVV10's, unless a key names another method. An atom's number is its place in the cell, and a bonded neighbour is any atom within about 1.3 times the sum of the covalent radii, which at a saddle can be a mere contact. Energies count from the surface before the step, with any arriving gas far away. An imaginary wavenumber is from DFT's curvature along a direction that the optimiser's model gave, so its size is a lower limit. Stiff vibrations are the harmonic ones above 1300 cm⁻¹, of the atoms around the reacting bonds alone. Bader's charges are left out where their basins were doubtful, and on a slab with covalent bonds between like atoms, where their signs can mislead. Löwdin's are on another scale, and are too positive by the electrons that their orbitals miss, as their mean shows. A slab's gap and edges are those of the whole thin slab at its k-points, surface states and underside included, so they aren't the material's own. Those points omit Γ, so they can overstate even the slab's gap, and serve only to compare states. Where a molecule has no bound empty level, its LUMO is a state of its box. The dipole is the whole cell's, and is positive where its positive end is on top.", "in_order": [{"state": "the surface before the step", "is": "a minimum", "lengths_Å": {"Si55–H79": 1.49}, "stiff_vibrations_per_cm": [2154, 2161], "bonded_neighbours_Å": {"Si55": "H79 1.49, Si42 2.36, Si47 2.36, Si54 2.41", "H79": "Si55 1.49"}, "loewdin_charges_e": {"Si55": 0.15, "H79": -0.04, "mean of all atoms": 0.04}, "gap_eV": {"r²SCAN+rVV10": 1.69, "HSE06-D3(BJ)": 2.12}, "band_edges_from_the_vacuum_eV": {"r²SCAN+rVV10": {"highest_filled": -5.24, "lowest_empty": -3.56}, "HSE06-D3(BJ)": {"highest_filled": -5.49, "lowest_empty": -3.37}}, "dipole_e_Å": 0.04}, {"state": "the arriving gas", "is": "a molecule of TiC₈H₂₄N₄", "lengths_Å": {"Ti81–N92": 1.91}, "bonded_neighbours_Å": {"Ti81": "N92 1.91, N110 1.91, N101 1.91, N83 1.91", "N92": "C91 1.44, C93 1.45, Ti81 1.91"}, "loewdin_charges_e": {"Ti81": 1.26, "N92": -0.43, "mean of all atoms": 0.04}, "homo_lumo_gap_eV": {"r²SCAN+rVV10": 3.47, "HSE06-D3(BJ)": 4.55}}, {"state": "the path's start", "is": "a minimum", "energy_eV": -0.63, "lengths_Å": {"H79–N92": 2.53, "Ti81–Si55": 4.69, "Si55–H79": 1.49, "Ti81–N92": 1.91}, "bonded_neighbours_Å": {"Si55": "H79 1.49, Si47 2.35, Si42 2.36, Si54 2.41", "H79": "Si55 1.49", "Ti81": "N101 1.91, N92 1.91, N110 1.91, N83 1.93", "N92": "C91 1.44, C93 1.45, Ti81 1.91"}, "loewdin_charges_e": {"Si55": 0.14, "H79": -0.06, "Ti81": 1.26, "N92": -0.42, "mean of all atoms": 0.04}, "gap_eV": {"r²SCAN+rVV10": 1.43, "HSE06-D3(BJ)": 2.12}, "dipole_e_Å": 0.2}, {"state": "the saddle", "is": "a saddle", "energy_eV": -0.04, "lengths_Å": {"H79–N92": 1.3, "Ti81–Si55": 4.41, "Si55–H79": 1.85, "Ti81–N92": 2.04}, "angles_deg": {"Si55–H79–N92": 164, "Ti81–N92–H79": 107, "H79–Si55–Ti81": 19, "N92–Ti81–Si55": 39}, "imaginary_wavenumber_per_cm": 864, "bonded_neighbours_Å": {"Si55": "H79 1.85, Si47 2.36, Si42 2.37, Si54 2.42", "H79": "N92 1.30, Si55 1.85", "Ti81": "N83 1.88, N101 1.88, N110 1.89, N92 2.04", "N92": "H79 1.30, C91 1.47, C93 1.47, Ti81 2.04"}, "loewdin_charges_e": {"Si55": -0.19, "H79": 0.13, "Ti81": 1.26, "N92": -0.39, "mean of all atoms": 0.04}, "gap_eV": {"r²SCAN+rVV10": 1.6, "HSE06-D3(BJ)": 2.05}, "dipole_e_Å": 1.07}, {"state": "intermediate 1", "is": "a minimum", "energy_eV": -0.11, "lengths_Å": {"H79–N92": 1.09, "Ti81–Si55": 4.35, "Si55–H79": 2.19, "Ti81–N92": 2.14}}, {"state": "the path's end", "is": "a minimum", "energy_eV": -0.33, "lengths_Å": {"H79–N92": 1.02, "Ti81–Si55": 2.83, "Si55–H79": 2.85, "Ti81–N92": 2.48}, "bonded_neighbours_Å": {"Si55": "Si47 2.40, Si42 2.40, Si54 2.43, Ti81 2.83", "H79": "N92 1.02", "Ti81": "N101 1.89, N110 1.92, N83 1.93, N92 2.48, Si55 2.83", "N92": "H79 1.02, C91 1.47, C93 1.47, Ti81 2.48"}, "loewdin_charges_e": {"Si55": -0.28, "H79": 0.29, "Ti81": 1.19, "N92": -0.37, "mean of all atoms": 0.03}, "gap_eV": {"r²SCAN+rVV10": 1.66, "HSE06-D3(BJ)": 2.09}, "dipole_e_Å": 0.83}, {"state": "the surface after the step", "is": "a minimum", "lengths_Å": {"Ti81–Si55": 2.69}, "stiff_vibrations_per_cm": [2135], "bonded_neighbours_Å": {"Si55": "Si47 2.38, Si42 2.38, Si54 2.43, Ti81 2.69", "Ti81": "N83 1.87, N110 1.88, N101 1.88, Si55 2.69"}, "loewdin_charges_e": {"Si55": -0.29, "Ti81": 1.14, "mean of all atoms": 0.04}, "gap_eV": {"r²SCAN+rVV10": 1.68, "HSE06-D3(BJ)": 2.11}, "band_edges_from_the_vacuum_eV": {"r²SCAN+rVV10": {"highest_filled": -4.24, "lowest_empty": -2.56}, "HSE06-D3(BJ)": {"highest_filled": -4.52, "lowest_empty": -2.41}}, "dipole_e_Å": 0.69}, {"state": "the leaving gas", "is": "a molecule of C₂H₇N", "lengths_Å": {"H79–N92": 1.01}, "bonded_neighbours_Å": {"H79": "N92 1.01", "N92": "H79 1.01, C91 1.45, C93 1.45"}, "loewdin_charges_e": {"H79": 0.31, "N92": -0.41, "mean of all atoms": 0.04}, "homo_lumo_gap_eV": {"r²SCAN+rVV10": 5.15, "HSE06-D3(BJ)": 5.61}}]}, "structures": {"about": "Positions in Å of the reacting groups and the atoms that hold them, with the vacuum along +z. The slab is periodic in its plane, so two bonded atoms may be printed a cell apart. The minima and saddles are r²SCAN+rVV10's.", "the path's start": "Si42 6.87 9.44 13.74; Si47 9.59 12.15 13.72; Si54 10.37 8.66 14.94; Si55 8.67 10.37 14.95; H79 8.34 10.76 16.35; Ti81 8.77 11.42 19.52; C82 9.63 14.14 18.90; N83 8.73 13.07 18.53; C84 7.83 13.47 17.47; H85 10.20 14.51 18.04; H86 9.08 15.01 19.32; H87 10.34 13.80 19.65; H88 7.22 14.34 17.75; H89 7.15 12.65 17.21; H90 8.38 13.75 16.55; C91 8.15 8.67 18.28; N92 7.78 10.00 18.70; C93 6.38 10.29 18.52; H94 7.96 8.52 17.21; H95 9.21 8.50 18.47; H96 7.57 7.91 18.82; H97 6.12 11.27 18.93; H98 5.74 9.54 19.02; H99 6.10 10.30 17.45; C100 11.38 10.83 18.51; N101 10.58 10.84 19.71; C102 11.34 10.50 20.89; H103 10.78 11.09 17.63; H104 11.83 9.84 18.33; H105 12.21 11.56 18.56; H106 12.17 11.20 21.05; H107 10.70 10.52 21.77; H108 11.77 9.49 20.81; C109 7.48 10.60 22.05; N110 8.08 11.68 21.28; C111 8.05 12.93 22.00; H112 7.50 9.67 21.48; H113 8.02 10.44 22.99; H114 6.44 10.83 22.30; H115 8.50 13.73 21.41; H116 7.02 13.23 22.24; H117 8.60 12.86 22.95", "the saddle": "Si42 6.92 9.47 13.74; Si47 9.56 12.11 13.75; Si54 10.32 8.71 14.93; Si55 8.61 10.41 15.10; H79 8.23 10.63 16.89; Ti81 8.81 11.82 19.27; C82 9.98 14.55 18.71; N83 9.01 13.51 18.45; C84 8.05 13.86 17.43; H85 10.47 14.88 17.79; H86 9.48 15.43 19.14; H87 10.74 14.20 19.41; H88 7.43 14.71 17.72; H89 7.38 13.02 17.21; H90 8.55 14.12 16.48; C91 8.22 9.01 18.26; N92 7.86 10.43 18.12; C93 6.40 10.59 18.04; H94 7.87 8.44 17.39; H95 9.30 8.91 18.33; H96 7.76 8.59 19.16; H97 6.11 11.63 18.15; H98 5.90 10.01 18.82; H99 6.04 10.24 17.06; C100 11.33 10.94 18.67; N101 10.49 11.17 19.83; C102 11.14 10.91 21.08; H103 10.78 11.16 17.74; H104 11.66 9.89 18.60; H105 12.22 11.58 18.67; H106 12.04 11.54 21.21; H107 10.46 11.12 21.91; H108 11.47 9.86 21.16; C109 7.44 10.94 21.56; N110 7.76 12.13 20.81; C111 7.15 13.33 21.35; H112 7.93 10.06 21.13; H113 7.77 11.02 22.61; H114 6.35 10.75 21.58; H115 7.42 14.19 20.74; H116 6.06 13.24 21.37; H117 7.48 13.51 22.38", "the path's end": "Si42 6.94 9.48 13.79; Si47 9.56 12.08 13.81; Si54 10.36 8.67 14.90; Si55 8.65 10.37 15.22; H79 8.42 8.19 17.05; Ti81 8.57 10.81 18.02; C82 9.48 13.63 18.53; N83 8.77 12.70 17.68; C84 7.98 13.44 16.73; H85 10.06 14.36 17.94; H86 8.78 14.22 19.15; H87 10.17 13.11 19.20; H88 7.31 14.15 17.22; H89 7.38 12.77 16.11; H90 8.63 14.02 16.05; C91 9.48 7.62 18.67; N92 8.36 8.34 18.05; C93 7.09 7.73 18.50; H94 9.43 6.54 18.49; H95 10.43 7.99 18.29; H96 9.46 7.79 19.75; H97 6.26 8.36 18.20; H98 7.11 7.66 19.59; H99 6.97 6.73 18.09; C100 11.27 10.69 18.26; N101 10.10 10.64 19.11; C102 10.41 10.56 20.51; H103 10.98 10.75 17.20; H104 11.91 9.80 18.36; H105 11.89 11.58 18.46; H106 11.04 11.41 20.82; H107 9.50 10.58 21.11; H108 10.97 9.65 20.75; C109 6.81 10.26 20.28; N110 6.91 10.88 18.98; C111 5.85 11.83 18.77; H112 7.64 9.57 20.46; H113 6.82 11.01 21.09; H114 5.88 9.68 20.39; H115 5.89 12.24 17.76; H116 4.87 11.35 18.88; H117 5.89 12.66 19.49"}, "notes_on_the_results": {"doubts": ["Another proposed path, which might be lower, came to nothing in DFT. What stays took another site."]}, "run_times": ["search for the step's paths with the learned potential PET-MAD and D3(BJ) (117 atoms): 6,140 s on 16 vCPUs (Intel Xeon).", "first guesses at the step's saddles with the learned potential PET-MAD and D3(BJ) (117 atoms): 488 s on 16 vCPUs (Intel Xeon).", "searches for saddles and their ends with a learned potential, and not DFT, 3 runs (117 atoms): 17 to 141 s each on one shared H100.", "turning groups about their bonds, with no energies: 3 s on 4 vCPUs (AMD EPYC).", "relaxations with a learned potential, and not DFT, 2 runs (107 to 117 atoms): 21 to 26 s each on one shared H100.", "checks of the proposed structures with the learned potential PET-MAD and D3(BJ), 2 runs (117 atoms): 82 to 239 s each on 8 vCPUs (AMD EPYC, Intel Xeon).", "r²SCAN+rVV10 relaxation in our DFT code, with the learned potential PET-MAD choosing the steps, 10 runs (80 to 117 atoms): 33 to 442 s each on 16 vCPUs (AMD EPYC, Intel Xeon).", "r²SCAN+rVV10 single point in our DFT code, with a search for lower electronic states, 14 runs (80 to 117 atoms): 61 to 581 s each on 16 vCPUs (AMD EPYC, AMD EPYC 9755, Intel Xeon).", "r²SCAN+rVV10 relaxation of a molecule in our DFT code, with the learned potential PET-MAD choosing the steps (37 atoms): 38 s on 16 vCPUs (AMD EPYC).", "r²SCAN+rVV10 single point of a molecule in our DFT code, with a search for lower electronic states (37 atoms): 40 s on 16 vCPUs (AMD EPYC).", "r²SCAN+rVV10 search for saddles and their ends in our DFT code, with the learned potential PET-MAD choosing the steps (117 atoms): 4,987 s on 16 vCPUs (AMD EPYC).", "search for the lowest product with the learned potential PET-MAD and D3(BJ) (117 atoms): 484 s on 16 vCPUs (Intel Xeon).", "r²SCAN+rVV10 relaxation of a molecule in our DFT code, with the learned potential PET-MAD choosing the steps, 2 runs (10 atoms): 27 to 75 s each on 8 vCPUs (AMD EPYC, Intel Xeon).", "r²SCAN+rVV10 single point of a molecule in our DFT code, with a search for lower electronic states, 2 runs (10 atoms): 24 to 68 s each on 8 vCPUs (AMD EPYC, Intel Xeon).", "rev-vdW-DF2 single point of a molecule in our DFT code, with a search for lower electronic states (37 atoms): 34 s on 16 vCPUs (AMD EPYC).", "RPBE single point of a molecule in our DFT code, with a search for lower electronic states (37 atoms): 15 s on 16 vCPUs (AMD EPYC).", "HSE06-D3(BJ) single point of a molecule in our DFT code, with a search for lower electronic states (37 atoms): 10 s on one H200.", "ωB97M-V single point of a molecule in our DFT code, with a search for lower electronic states (37 atoms): 20 s on one H200.", "rev-vdW-DF2 single point of a molecule in our DFT code, with a search for lower electronic states (10 atoms): 24 s on 8 vCPUs (AMD EPYC).", "RPBE single point of a molecule in our DFT code, with a search for lower electronic states (10 atoms): 21 s on 8 vCPUs (AMD EPYC).", "HSE06-D3(BJ) single point of a molecule in our DFT code, with a search for lower electronic states (10 atoms): 24 s on 8 vCPUs (AMD EPYC).", "ωB97M-V single point of a molecule in our DFT code, with a search for lower electronic states (10 atoms): 56 s on 8 vCPUs (AMD EPYC).", "rev-vdW-DF2 single point in our DFT code, with a search for lower electronic states (80 atoms): 32 s on 16 vCPUs (AMD EPYC).", "RPBE single point in our DFT code, with a search for lower electronic states (80 atoms): 24 s on 16 vCPUs (AMD EPYC).", "HSE06-D3(BJ) single point in our DFT code, with a search for lower electronic states (80 atoms): 20 s on one H200.", "ωB97M-V single point in our DFT code, with a search for lower electronic states (80 atoms): 43 s on one H200.", "rev-vdW-DF2 single points on 4 structures in our DFT code, with a search for lower electronic states (117 atoms): 280 s on 16 vCPUs (AMD EPYC).", "RPBE single points on 4 structures in our DFT code, with a search for lower electronic states (117 atoms): 665 s on 16 vCPUs (Intel Xeon).", "HSE06-D3(BJ) single points on 4 structures in our DFT code, with a search for lower electronic states (117 atoms): 1,361 s on 16 vCPUs (AMD EPYC).", "ωB97M-V single points on 4 structures in our DFT code, with a search for lower electronic states (117 atoms): 13,267 s on 16 vCPUs (Intel Xeon).", "r²SCAN+rVV10 force constants by finite differences in our DFT code, 6 runs (37 to 117 atoms): 232 to 2,821 s each on 16 vCPUs (AMD EPYC, Intel Xeon).", "r²SCAN+rVV10 force constants by finite differences in our DFT code (10 atoms): 257 s on 8 vCPUs (AMD EPYC)."]}